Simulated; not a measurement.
{"material": "amorphous Ga₀.₈Si₀.₂O₁.₃₇N₀.₁₅ on GaN", "family": "amorphous insulators on GaN and silicon carbide", "design": {"channel": "GaN", "host": "Ga", "guest": "Si", "share": 0.2, "nitrogen": 0.1}, "what": "one periodic stack of amorphous Ga₀.₈Si₀.₂O₁.₃₇N₀.₁₅ and GaN(0001), with two interfaces", "formula": "Ga160H18N128O77Si10", "method": "Quenched from the melt with the learned potential PET-MAD, and partly relaxed in r²SCAN with the channel's inner planes held. The barriers use this stack's line-up, HSE06 edges for the channel, and dielectric-dependent PBE0 edges for the vibrating glass. The channel is two mirrored halves, whose backs are capped with hydrogen and face each other across a gap.", "check_against_measurements": {"summary": "Barriers for holes were compared with 18 photoemission values from three groups, mostly of simple oxides on GaN. A change of insulator within one group's values was 0.63 eV off, against 1.03 eV for predicting no change, but among the metal oxides alone it was hardly better than predicting no change. Barriers for electrons failed the same check (1.6 eV off, no better than no change), and oxynitrides, the interface's own dipole and the other properties are unchecked.", "properties": {"barrier for holes": {"bar": "missed, with an error in a change of 0.63 eV, where 0.5 was allowed and predicting no change gives 1.03", "least_change_taken_as_resolved": "0.65 eV"}}, "failed": {"barrier for electrons": "an error in a change of 1.63 eV, against a bar of 0.50 and 1.60 for predicting no change"}}, "known_limit": "Against 12 measured cases on GaN and SiC, ten of this method's conduction edges were within about 0.8 eV, as often high as low. MgO's was about 3 eV too low, and that of an oxide of Al and Ti 1.5 eV too high. So a change in the barrier for electrons between insulators was no better than predicting none.", "caveats": ["By our own rule, a cell is partly crystallised if its cations' strongest Bragg peak is over half a perfect crystal's. Glassy ones have 0.15 to 0.4 of it, and some lie between.", "The hybrid's gaps of these glasses can miss those of real films by about 2 eV either way. Silica's is 9.9 eV against a measured 8.9 (Afanas'ev and Stesmans, 2000), and MgO's barriers on GaN are 2.3 eV for holes and 0.1 for electrons, against a measured 1.2 and 2.8 (Supardan and colleagues, 2019)."], "against_photoemission": "This very pair wasn't compared. In the check's Ga₂O₃ on GaN, the insulator's conduction edge over the channel's valence edge is 0.38 eV below one group's measured value, and the barrier for holes is within 0.1 eV of one group's measured value. Nitrogen moves the valence edge, and this design may miss by another amount.", "quench_ps": 13.8, "partly_crystallised": false, "strongest_bragg_peak_of_the_cations": 0.177, "barriers_ev": {"electrons": 1.784, "holes": 0.165}, "r2scan_gap_at_one_k_point_ev": 1.01, "largest_force_left_ev_angstrom": 0.044, "structure_from_learned_potential": {"lattice_angstrom": [[9.567, 5.524, 0.0], [-9.567, 5.524, 0.0], [0.0, 0.0, 48.424]], "sites_fractional": [["Ga", 0.0068, 0.5066, 0.5787], ["Ga", 0.1651, 0.8343, 0.5794], ["Ga", 0.9999, 0.0033, 0.5791], ["Ga", 0.1677, 0.336, 0.5772], ["Ga", 0.3387, 0.6698, 0.5786], ["Ga", 0.3353, 0.1693, 0.5819], ["Ga", 0.5016, 0.5005, 0.5784], ["Ga", 0.6693, 0.8382, 0.5818], ["Ga", 0.5041, 0.0064, 0.5788], ["Ga", 0.6753, 0.3381, 0.5782], ["Ga", 0.8277, 0.6645, 0.578], ["Ga", 0.8351, 0.1698, 0.5789], ["N", 0.1723, 0.6724, 0.5662], ["N", 0.3328, 0.0027, 0.5673], ["N", 0.1702, 0.1691, 0.5667], ["N", 0.335, 0.5009, 0.5648], ["N", 0.5037, 0.8388, 0.5669], ["N", 0.5042, 0.3326, 0.5676], ["N", 0.663, 0.6703, 0.566], ["N", 0.8353, 0.004, 0.5661], ["N", 0.6717, 0.1721, 0.565], ["N", 0.8393, 0.5027, 0.5652], ["N", 0.9965, 0.8336, 0.5666], ["N", 0.0011, 0.3364, 0.5659], ["Ga", 0.1677, 0.6676, 0.5257], ["Ga", 0.3333, 0.0006, 0.5264], ["Ga", 0.1674, 0.1667, 0.5259], ["Ga", 0.3336, 0.5003, 0.5251], ["Ga", 0.5013, 0.8342, 0.5263], ["Ga", 0.5001, 0.3326, 0.5262], ["Ga", 0.6658, 0.6678, 0.5258], ["Ga", 0.8331, 0.0, 0.5259], ["Ga", 0.6676, 0.1673, 0.5252], ["Ga", 0.8342, 0.5001, 0.5252], ["Ga", 0.9995, 0.8334, 0.5259], ["Ga", 0.9996, 0.3334, 0.5255], ["N", 0.0, 0.5, 0.5126], ["N", 0.1667, 0.8333, 0.5126], ["N", 0.0, 0.0, 0.5126], ["N", 0.1667, 0.3333, 0.5126], ["N", 0.3333, 0.6667, 0.5126], ["N", 0.3333, 0.1667, 0.5126], ["N", 0.5, 0.5, 0.5126], ["N", 0.6667, 0.8333, 0.5126], ["N", 0.5, 0.0, 0.5126], ["N", 0.6667, 0.3333, 0.5126], ["N", 0.8333, 0.6667, 0.5126], ["N", 0.8333, 0.1667, 0.5126], ["Ga", 0.0, 0.5, 0.4721], ["Ga", 0.1667, 0.8333, 0.4721], ["Ga", 0.0, 0.0, 0.4721], ["Ga", 0.1667, 0.3333, 0.4721], ["Ga", 0.3333, 0.6667, 0.4721], ["Ga", 0.3333, 0.1667, 0.4721], ["Ga", 0.5, 0.5, 0.4721], ["Ga", 0.6667, 0.8333, 0.4721], ["Ga", 0.5, 0.0, 0.4721], ["Ga", 0.6667, 0.3333, 0.4721], ["Ga", 0.8333, 0.6667, 0.4721], ["Ga", 0.8333, 0.1667, 0.4721], ["N", 0.1667, 0.6667, 0.4589], ["N", 0.3333, 1.0, 0.4589], ["N", 0.1667, 0.1667, 0.4589], ["N", 0.3333, 0.5, 0.4589], ["N", 0.5, 0.8333, 0.4589], ["N", 0.5, 0.3333, 0.4589], ["N", 0.6667, 0.6667, 0.4589], ["N", 0.8333, 1.0, 0.4589], ["N", 0.6667, 0.1667, 0.4589], ["N", 0.8333, 0.5, 0.4589], ["N", 0.0, 0.8333, 0.4589], ["N", 1.0, 0.3333, 0.4589], ["Ga", 0.1667, 0.6667, 0.4185], ["Ga", 0.3333, 1.0, 0.4185], ["Ga", 0.1667, 0.1667, 0.4185], ["Ga", 0.3333, 0.5, 0.4185], ["Ga", 0.5, 0.8333, 0.4185], ["Ga", 0.5, 0.3333, 0.4185], ["Ga", 0.6667, 0.6667, 0.4185], ["Ga", 0.8333, 1.0, 0.4185], ["Ga", 0.6667, 0.1667, 0.4185], ["Ga", 0.8333, 0.5, 0.4185], ["Ga", 0.0, 0.8333, 0.4185], ["Ga", 1.0, 0.3333, 0.4185], ["N", 0.0, 0.5, 0.4053], ["N", 0.1667, 0.8333, 0.4053], ["N", 0.0, 0.0, 0.4053], ["N", 0.1667, 0.3333, 0.4053], ["N", 0.3333, 0.6667, 0.4053], ["N", 0.3333, 0.1667, 0.4053], ["N", 0.5, 0.5, 0.4053], ["N", 0.6667, 0.8333, 0.4053], ["N", 0.5, 0.0, 0.4053], ["N", 0.6667, 0.3333, 0.4053], ["N", 0.8333, 0.6667, 0.4053], ["N", 0.8333, 0.1667, 0.4053], ["Ga", 0.0, 0.5, 0.3649], ["Ga", 0.1667, 0.8333, 0.3649], ["Ga", 0.0, 0.0, 0.3649], ["Ga", 0.1667, 0.3333, 0.3649], ["Ga", 0.3333, 0.6667, 0.3649], ["Ga", 0.3333, 0.1667, 0.3649], ["Ga", 0.5, 0.5, 0.3649], ["Ga", 0.6667, 0.8333, 0.3649], ["Ga", 0.5, 0.0, 0.3649], ["Ga", 0.6667, 0.3333, 0.3649], ["Ga", 0.8333, 0.6667, 0.3649], ["Ga", 0.8333, 0.1667, 0.3649], ["N", 0.1667, 0.6667, 0.3517], ["N", 0.3333, 1.0, 0.3517], ["N", 0.1667, 0.1667, 0.3517], ["N", 0.3333, 0.5, 0.3517], ["N", 0.5, 0.8333, 0.3517], ["N", 0.5, 0.3333, 0.3517], ["N", 0.6667, 0.6667, 0.3517], ["N", 0.8333, 1.0, 0.3517], ["N", 0.6667, 0.1667, 0.3517], ["N", 0.8333, 0.5, 0.3517], ["N", 0.0, 0.8333, 0.3517], ["N", 1.0, 0.3333, 0.3517], ["H", 0.3333, 1.0, 0.3306], ["H", 0.1667, 0.1667, 0.3306], ["H", 0.3333, 0.5, 0.3306], ["H", 0.5, 0.8333, 0.3306], ["H", 0.6667, 0.6667, 0.3306], ["H", 0.6667, 0.1667, 0.3306], ["H", 0.8333, 0.5, 0.3306], ["H", 0.0, 0.8333, 0.3306], ["H", 1.0, 0.3333, 0.3306], ["Ga", 0.9957, 0.4972, 0.0016], ["Ga", 0.1687, 0.8372, 0.9996], ["Ga", 0.0023, 0.9978, 0.0017], ["Ga", 0.1648, 0.3298, 0.9988], ["Ga", 0.3289, 0.6652, 0.0001], ["Ga", 0.3411, 0.1707, 0.0027], ["Ga", 0.4997, 0.4988, 0.0031], ["Ga", 0.6651, 0.8277, 0.0013], ["Ga", 0.5038, 0.9984, 0.0], ["Ga", 0.6697, 0.3326, 0.0001], ["Ga", 0.8356, 0.6606, 0.998], ["Ga", 0.8367, 0.1622, 0.9981], ["N", 0.1635, 0.6674, 0.0126], ["N", 0.3376, 0.0001, 0.0135], ["N", 0.1699, 0.1684, 0.0135], ["N", 0.3285, 0.4976, 0.0132], ["N", 0.4978, 0.8291, 0.0138], ["N", 0.5046, 0.335, 0.0149], ["N", 0.6713, 0.6649, 0.0132], ["N", 0.8334, 0.9961, 0.0131], ["N", 0.671, 0.1639, 0.0123], ["N", 0.8337, 0.4982, 0.0147], ["N", 0.0001, 0.8298, 0.0127], ["N", 0.9988, 0.3299, 0.0126], ["Ga", 0.1663, 0.6671, 0.0535], ["Ga", 0.3341, 0.9996, 0.0538], ["Ga", 0.1673, 0.1677, 0.0539], ["Ga", 0.3319, 0.4994, 0.0537], ["Ga", 0.4996, 0.8328, 0.0538], ["Ga", 0.5013, 0.3335, 0.0546], ["Ga", 0.6685, 0.6669, 0.0537], ["Ga", 0.8332, 1.0, 0.0536], ["Ga", 0.6677, 0.1665, 0.0531], ["Ga", 0.8331, 0.5001, 0.0541], ["Ga", 0.9997, 0.832, 0.0534], ["Ga", 0.9996, 0.3323, 0.0534], ["N", 0.0, 0.5, 0.0669], ["N", 0.1667, 0.8333, 0.0669], ["N", 0.0, 0.0, 0.0669], ["N", 0.1667, 0.3333, 0.0669], ["N", 0.3333, 0.6667, 0.0669], ["N", 0.3333, 0.1667, 0.0669], ["N", 0.5, 0.5, 0.0669], ["N", 0.6667, 0.8333, 0.0669], ["N", 0.5, 0.0, 0.0669], ["N", 0.6667, 0.3333, 0.0669], ["N", 0.8333, 0.6667, 0.0669], ["N", 0.8333, 0.1667, 0.0669], ["Ga", 0.0, 0.5, 0.1073], ["Ga", 0.1667, 0.8333, 0.1073], ["Ga", 0.0, 0.0, 0.1073], ["Ga", 0.1667, 0.3333, 0.1073], ["Ga", 0.3333, 0.6667, 0.1073], ["Ga", 0.3333, 0.1667, 0.1073], ["Ga", 0.5, 0.5, 0.1073], ["Ga", 0.6667, 0.8333, 0.1073], ["Ga", 0.5, 0.0, 0.1073], ["Ga", 0.6667, 0.3333, 0.1073], ["Ga", 0.8333, 0.6667, 0.1073], ["Ga", 0.8333, 0.1667, 0.1073], ["N", 0.1667, 0.6667, 0.1205], ["N", 0.3333, 1.0, 0.1205], ["N", 0.1667, 0.1667, 0.1205], ["N", 0.3333, 0.5, 0.1205], ["N", 0.5, 0.8333, 0.1205], ["N", 0.5, 0.3333, 0.1205], ["N", 0.6667, 0.6667, 0.1205], ["N", 0.8333, 1.0, 0.1205], ["N", 0.6667, 0.1667, 0.1205], ["N", 0.8333, 0.5, 0.1205], ["N", 0.0, 0.8333, 0.1205], ["N", 1.0, 0.3333, 0.1205], ["Ga", 0.1667, 0.6667, 0.1609], ["Ga", 0.3333, 1.0, 0.1609], ["Ga", 0.1667, 0.1667, 0.1609], ["Ga", 0.3333, 0.5, 0.1609], ["Ga", 0.5, 0.8333, 0.1609], ["Ga", 0.5, 0.3333, 0.1609], ["Ga", 0.6667, 0.6667, 0.1609], ["Ga", 0.8333, 1.0, 0.1609], ["Ga", 0.6667, 0.1667, 0.1609], ["Ga", 0.8333, 0.5, 0.1609], ["Ga", 0.0, 0.8333, 0.1609], ["Ga", 1.0, 0.3333, 0.1609], ["N", 0.0, 0.5, 0.1741], ["N", 0.1667, 0.8333, 0.1741], ["N", 0.0, 0.0, 0.1741], ["N", 0.1667, 0.3333, 0.1741], ["N", 0.3333, 0.6667, 0.1741], ["N", 0.3333, 0.1667, 0.1741], ["N", 0.5, 0.5, 0.1741], ["N", 0.6667, 0.8333, 0.1741], ["N", 0.5, 0.0, 0.1741], ["N", 0.6667, 0.3333, 0.1741], ["N", 0.8333, 0.6667, 0.1741], ["N", 0.8333, 0.1667, 0.1741], ["Ga", 0.0, 0.5, 0.2145], ["Ga", 0.1667, 0.8333, 0.2145], ["Ga", 0.0, 0.0, 0.2145], ["Ga", 0.1667, 0.3333, 0.2145], ["Ga", 0.3333, 0.6667, 0.2145], ["Ga", 0.3333, 0.1667, 0.2145], ["Ga", 0.5, 0.5, 0.2145], ["Ga", 0.6667, 0.8333, 0.2145], ["Ga", 0.5, 0.0, 0.2145], ["Ga", 0.6667, 0.3333, 0.2145], ["Ga", 0.8333, 0.6667, 0.2145], ["Ga", 0.8333, 0.1667, 0.2145], ["N", 0.1667, 0.6667, 0.2278], ["N", 0.3333, 1.0, 0.2278], ["N", 0.1667, 0.1667, 0.2278], ["N", 0.3333, 0.5, 0.2278], ["N", 0.5, 0.8333, 0.2278], ["N", 0.5, 0.3333, 0.2278], ["N", 0.6667, 0.6667, 0.2278], ["N", 0.8333, 1.0, 0.2278], ["N", 0.6667, 0.1667, 0.2278], ["N", 0.8333, 0.5, 0.2278], ["N", 0.0, 0.8333, 0.2278], ["N", 1.0, 0.3333, 0.2278], ["H", 0.3333, 1.0, 0.2488], ["H", 0.1667, 0.1667, 0.2488], ["H", 0.3333, 0.5, 0.2488], ["H", 0.5, 0.8333, 0.2488], ["H", 0.6667, 0.6667, 0.2488], ["H", 0.6667, 0.1667, 0.2488], ["H", 0.8333, 0.5, 0.2488], ["H", 0.0, 0.8333, 0.2488], ["H", 1.0, 0.3333, 0.2488], ["N", 0.1078, 0.2163, 0.8612], ["O", 0.8601, 0.6374, 0.961], ["O", 0.6885, 0.5009, 0.8706], ["O", 0.1273, 0.3232, 0.9594], ["O", 0.273, 0.9462, 0.7638], ["O", 0.8091, 0.5505, 0.7168], ["O", 0.1892, 0.1518, 0.9219], ["Ga", 0.4029, 0.5644, 0.6913], ["Ga", 0.4028, 0.0105, 0.8841], ["O", 0.9801, 0.4857, 0.7354], ["Ga", 0.5753, 0.112, 0.6979], ["O", 0.8331, 0.4612, 0.9158], ["Ga", 0.2063, 0.041, 0.9481], ["O", 0.3241, 0.6945, 0.8044], ["N", 0.4073, 0.9473, 0.7087], ["N", 0.8345, 0.1797, 0.6197], ["Ga", 0.3228, 0.5643, 0.8908], ["O", 0.7036, 0.3633, 0.7637], ["O", 0.2519, 0.6175, 0.8625], ["Ga", 0.1248, 0.0987, 0.8859], ["Ga", 0.68, 0.8553, 0.6905], ["Ga", 0.4316, 0.2882, 0.7107], ["Ga", 0.9982, 0.352, 0.6333], ["Ga", 0.8466, 0.6275, 0.8528], ["O", 0.6988, 0.86, 0.6187], ["Si", 0.2243, 0.5308, 0.7959], ["O", 0.3485, 0.2243, 0.6769], ["Si", 0.2776, 0.9458, 0.7287], ["O", 0.6334, 0.0497, 0.7673], ["O", 0.2715, 0.4338, 0.8132], ["O", 0.3146, 0.1622, 0.621], ["O", 0.0815, 0.9075, 0.6656], ["O", 0.623, 0.4552, 0.6573], ["O", 0.1374, 0.8342, 0.6173], ["Ga", 0.9153, 0.4049, 0.8229], ["Ga", 0.4812, 0.6481, 0.9496], ["Ga", 0.5846, 0.5699, 0.8904], ["Ga", 0.7611, 0.0685, 0.7937], ["Ga", 0.3413, 0.8389, 0.9449], ["O", 0.7718, 0.7543, 0.6848], ["O", 0.5593, 0.1739, 0.8897], ["O", 0.2082, 0.8808, 0.9609], ["Si", 0.3229, 0.4973, 0.627], ["Ga", 0.3322, 0.7722, 0.691], ["O", 0.3582, 0.8992, 0.851], ["Ga", 0.1049, 0.8966, 0.7828], ["Ga", 0.1406, 0.4916, 0.9465], ["O", 0.9769, 0.4818, 0.9618], ["Ga", 0.7718, 0.3629, 0.7296], ["N", 0.8124, 0.9815, 0.8594], ["N", 0.3132, 0.6582, 0.9597], ["O", 0.7555, 0.5899, 0.6116], ["O", 0.0635, 0.4906, 0.8007], ["Ga", 0.6939, 0.5639, 0.6918], ["Ga", 0.9779, 0.655, 0.7362], ["Ga", 0.3256, 0.1555, 0.7664], ["O", 0.2181, 0.0013, 0.8766], ["O", 0.8735, 0.0966, 0.7602], ["O", 0.0385, 0.0141, 0.9643], ["O", 0.1498, 0.5032, 0.9089], ["Si", 0.7831, 0.9198, 0.8925], ["N", 0.6778, 0.355, 0.9621], ["O", 0.7369, 0.9044, 0.8052], ["O", 0.8516, 0.0164, 0.6731], ["Ga", 0.1362, 0.4622, 0.7337], ["O", 0.7049, 0.3347, 0.6206], ["Ga", 0.3921, 0.7552, 0.8382], ["O", 0.4462, 0.3373, 0.7486], ["O", 0.3353, 0.4627, 0.6588], ["O", 0.8447, 0.5302, 0.8208], ["Ga", 0.5171, 0.3546, 0.9492], ["O", 0.7876, 0.7339, 0.8311], ["Ga", 0.9575, 0.9124, 0.6879], ["O", 0.939, 0.0246, 0.9081], ["O", 0.539, 0.0587, 0.6149], ["Ga", 0.0741, 0.6803, 0.6428], ["Ga", 0.014, 0.1365, 0.9412], ["Ga", 0.1707, 0.8587, 0.8499], ["O", 0.8423, 0.1205, 0.9594], ["O", 0.217, 0.7021, 0.6623], ["O", 0.1332, 0.0824, 0.7731], ["O", 0.435, 0.4487, 0.6152], ["O", 0.3659, 0.1875, 0.9643], ["O", 0.2404, 0.4995, 0.7639], ["Ga", 0.9204, 0.2111, 0.6951], ["Ga", 0.155, 0.0006, 0.6342], ["O", 0.5134, 0.9775, 0.9613], ["Si", 0.8312, 0.4862, 0.9488], ["O", 0.1664, 0.3689, 0.6164], ["O", 0.5478, 0.4127, 0.9138], ["O", 0.9479, 0.7303, 0.7697], ["O", 0.5578, 0.7622, 0.8463], ["Ga", 0.6666, 0.3586, 0.895], ["O", 0.028, 0.6852, 0.8664], ["O", 0.2958, 0.1035, 0.7266], ["O", 0.0899, 0.8696, 0.8191], ["O", 0.6277, 0.5327, 0.7844], ["O", 0.1343, 0.8, 0.7207], ["O", 0.0207, 0.5158, 0.6171], ["O", 0.0065, 0.3414, 0.6696], ["O", 0.8483, 0.2075, 0.8181], ["O", 0.3989, 0.4705, 0.8717], ["Ga", 0.9221, 0.1856, 0.8535], ["O", 0.6739, 0.9498, 0.9097], ["O", 0.4769, 0.6341, 0.9126], ["O", 0.6578, 0.146, 0.6633], ["O", 0.6765, 0.911, 0.7249], ["O", 0.8904, 0.5733, 0.6556], ["O", 0.4845, 0.4951, 0.9648], ["O", 0.2722, 0.59, 0.7091], ["O", 0.0085, 0.0243, 0.6179], ["Ga", 0.4194, 0.3305, 0.6474], ["Si", 0.6756, 0.17, 0.6311], ["Ga", 0.6709, 0.9802, 0.9456], ["Ga", 0.8028, 0.636, 0.7967], ["Ga", 0.8436, 0.0137, 0.6331], ["Si", 0.7546, 0.495, 0.6363], ["O", 0.3549, 0.6448, 0.6157], ["N", 0.7638, 0.1825, 0.7172], ["Ga", 0.0351, 0.1131, 0.7449], ["Si", 0.7214, 0.846, 0.8361], ["O", 0.5121, 0.4965, 0.7037], ["O", 0.3434, 0.8696, 0.9092], ["Si", 0.7289, 0.0538, 0.7418], ["O", 0.7409, 0.7549, 0.8916], ["O", 0.4974, 0.7528, 0.6801], ["O", 0.6391, 0.8098, 0.9628], ["O", 0.0703, 0.2701, 0.722], ["O", 0.4612, 0.2428, 0.7929], ["Ga", 0.2597, 0.3655, 0.8462], ["N", 0.9266, 0.3655, 0.8608], ["Ga", 0.0597, 0.5318, 0.8761], ["O", 0.9767, 0.9661, 0.7223], ["O", 0.5979, 0.2844, 0.7074], ["Si", 0.5686, 0.3751, 0.7732]]}, "structure_after_r2scan": {"lattice_angstrom": [[9.567, 5.524, 0.0], [-9.567, 5.524, 0.0], [0.0, 0.0, 48.424]], "sites_fractional": [["Ga", 0.0049, 0.5064, 0.579], ["Ga", 0.1631, 0.8339, 0.5798], ["Ga", 0.9978, 0.0033, 0.5795], ["Ga", 0.1657, 0.336, 0.5775], ["Ga", 0.3373, 0.6698, 0.5788], ["Ga", 0.3328, 0.1685, 0.5822], ["Ga", 0.4999, 0.5001, 0.5789], ["Ga", 0.6681, 0.8382, 0.5818], ["Ga", 0.5018, 0.0057, 0.5789], ["Ga", 0.6732, 0.3381, 0.5786], ["Ga", 0.8249, 0.6635, 0.5782], ["Ga", 0.8327, 0.1695, 0.5792], ["N", 0.1707, 0.6723, 0.5663], ["N", 0.3308, 0.0022, 0.5673], ["N", 0.1683, 0.1691, 0.5667], ["N", 0.3334, 0.5006, 0.5648], ["N", 0.5023, 0.8387, 0.5668], ["N", 0.5021, 0.3323, 0.5676], ["N", 0.661, 0.6698, 0.5659], ["N", 0.834, 0.0045, 0.566], ["N", 0.6696, 0.1722, 0.5651], ["N", 0.8375, 0.5023, 0.5653], ["N", 0.994, 0.8332, 0.5668], ["N", 0.9993, 0.3363, 0.5659], ["Ga", 0.1675, 0.6677, 0.5259], ["Ga", 0.333, 0.0005, 0.5265], ["Ga", 0.1672, 0.1668, 0.5262], ["Ga", 0.3335, 0.5003, 0.5253], ["Ga", 0.5011, 0.8342, 0.5264], ["Ga", 0.4999, 0.3326, 0.5264], ["Ga", 0.6654, 0.6677, 0.5259], ["Ga", 0.8331, 0.0002, 0.5261], ["Ga", 0.6675, 0.1675, 0.5254], ["Ga", 0.834, 0.5001, 0.5254], ["Ga", 0.999, 0.8333, 0.5261], ["Ga", 0.9994, 0.3335, 0.5257], ["N", 0.0, 0.5, 0.5126], ["N", 0.1667, 0.8333, 0.5126], ["N", 0.0, 0.0, 0.5126], ["N", 0.1667, 0.3333, 0.5126], ["N", 0.3333, 0.6667, 0.5126], ["N", 0.3333, 0.1667, 0.5126], ["N", 0.5, 0.5, 0.5126], ["N", 0.6667, 0.8333, 0.5126], ["N", 0.5, 0.0, 0.5126], ["N", 0.6667, 0.3333, 0.5126], ["N", 0.8333, 0.6667, 0.5126], ["N", 0.8333, 0.1667, 0.5126], ["Ga", 0.0, 0.5, 0.4721], ["Ga", 0.1667, 0.8333, 0.4721], ["Ga", 0.0, 0.0, 0.4721], ["Ga", 0.1667, 0.3333, 0.4721], ["Ga", 0.3333, 0.6667, 0.4721], ["Ga", 0.3333, 0.1667, 0.4721], ["Ga", 0.5, 0.5, 0.4721], ["Ga", 0.6667, 0.8333, 0.4721], ["Ga", 0.5, 0.0, 0.4721], ["Ga", 0.6667, 0.3333, 0.4721], ["Ga", 0.8333, 0.6667, 0.4721], ["Ga", 0.8333, 0.1667, 0.4721], ["N", 0.1667, 0.6667, 0.4589], ["N", 0.3333, 1.0, 0.4589], ["N", 0.1667, 0.1667, 0.4589], ["N", 0.3333, 0.5, 0.4589], ["N", 0.5, 0.8333, 0.4589], ["N", 0.5, 0.3333, 0.4589], ["N", 0.6667, 0.6667, 0.4589], ["N", 0.8333, 1.0, 0.4589], ["N", 0.6667, 0.1667, 0.4589], ["N", 0.8333, 0.5, 0.4589], ["N", 0.0, 0.8333, 0.4589], ["N", 1.0, 0.3333, 0.4589], ["Ga", 0.1667, 0.6667, 0.4185], ["Ga", 0.3333, 1.0, 0.4185], ["Ga", 0.1667, 0.1667, 0.4185], ["Ga", 0.3333, 0.5, 0.4185], ["Ga", 0.5, 0.8333, 0.4185], ["Ga", 0.5, 0.3333, 0.4185], ["Ga", 0.6667, 0.6667, 0.4185], ["Ga", 0.8333, 1.0, 0.4185], ["Ga", 0.6667, 0.1667, 0.4185], ["Ga", 0.8333, 0.5, 0.4185], ["Ga", 0.0, 0.8333, 0.4185], ["Ga", 1.0, 0.3333, 0.4185], ["N", 0.0, 0.5, 0.4053], ["N", 0.1667, 0.8333, 0.4053], ["N", 0.0, 0.0, 0.4053], ["N", 0.1667, 0.3333, 0.4053], ["N", 0.3333, 0.6667, 0.4053], ["N", 0.3333, 0.1667, 0.4053], ["N", 0.5, 0.5, 0.4053], ["N", 0.6667, 0.8333, 0.4053], ["N", 0.5, 0.0, 0.4053], ["N", 0.6667, 0.3333, 0.4053], ["N", 0.8333, 0.6667, 0.4053], ["N", 0.8333, 0.1667, 0.4053], ["Ga", 0.0, 0.5, 0.3649], ["Ga", 0.1667, 0.8333, 0.3649], ["Ga", 0.0, 0.0, 0.3649], ["Ga", 0.1667, 0.3333, 0.3649], ["Ga", 0.3333, 0.6667, 0.3649], ["Ga", 0.3333, 0.1667, 0.3649], ["Ga", 0.5, 0.5, 0.3649], ["Ga", 0.6667, 0.8333, 0.3649], ["Ga", 0.5, 0.0, 0.3649], ["Ga", 0.6667, 0.3333, 0.3649], ["Ga", 0.8333, 0.6667, 0.3649], ["Ga", 0.8333, 0.1667, 0.3649], ["N", 0.1667, 0.6667, 0.3517], ["N", 0.3333, 1.0, 0.3517], ["N", 0.1667, 0.1667, 0.3517], ["N", 0.3333, 0.5, 0.3517], ["N", 0.5, 0.8333, 0.3517], ["N", 0.5, 0.3333, 0.3517], ["N", 0.6667, 0.6667, 0.3517], ["N", 0.8333, 1.0, 0.3517], ["N", 0.6667, 0.1667, 0.3517], ["N", 0.8333, 0.5, 0.3517], ["N", 0.0, 0.8333, 0.3517], ["N", 1.0, 0.3333, 0.3517], ["H", 0.3333, 1.0, 0.3306], ["H", 0.1667, 0.1667, 0.3306], ["H", 0.3333, 0.5, 0.3306], ["H", 0.5, 0.8333, 0.3306], ["H", 0.6667, 0.6667, 0.3306], ["H", 0.6667, 0.1667, 0.3306], ["H", 0.8333, 0.5, 0.3306], ["H", 0.0, 0.8333, 0.3306], ["H", 1.0, 0.3333, 0.3306], ["Ga", 0.9945, 0.496, 0.0012], ["Ga", 0.1677, 0.8363, 0.9993], ["Ga", 0.0011, 0.9968, 0.0013], ["Ga", 0.1636, 0.3286, 0.9983], ["Ga", 0.3282, 0.6643, 0.9996], ["Ga", 0.3397, 0.1695, 0.002], ["Ga", 0.4987, 0.4975, 0.0024], ["Ga", 0.6638, 0.8261, 0.0008], ["Ga", 0.5026, 0.9974, 0.9997], ["Ga", 0.6685, 0.3321, 0.9999], ["Ga", 0.8352, 0.6595, 0.9978], ["Ga", 0.8354, 0.1611, 0.9978], ["N", 0.1628, 0.6665, 0.0125], ["N", 0.3369, 0.9995, 0.0134], ["N", 0.1691, 0.1676, 0.0134], ["N", 0.3279, 0.4968, 0.0129], ["N", 0.497, 0.8281, 0.0136], ["N", 0.503, 0.3337, 0.0147], ["N", 0.6705, 0.6636, 0.0129], ["N", 0.8323, 0.9949, 0.0129], ["N", 0.6701, 0.163, 0.0121], ["N", 0.8333, 0.4974, 0.0146], ["N", 0.9994, 0.829, 0.0127], ["N", 0.9979, 0.3288, 0.0125], ["Ga", 0.1662, 0.667, 0.0533], ["Ga", 0.3341, 0.9997, 0.0536], ["Ga", 0.1673, 0.1678, 0.0536], ["Ga", 0.3317, 0.4993, 0.0534], ["Ga", 0.4994, 0.8327, 0.0536], ["Ga", 0.501, 0.3335, 0.0543], ["Ga", 0.6684, 0.6667, 0.0534], ["Ga", 0.833, 0.9997, 0.0534], ["Ga", 0.6676, 0.1663, 0.0529], ["Ga", 0.8331, 0.5001, 0.0539], ["Ga", 0.9995, 0.8318, 0.0532], ["Ga", 0.9994, 0.3322, 0.0531], ["N", 0.0, 0.5, 0.0669], ["N", 0.1667, 0.8333, 0.0669], ["N", 0.0, 0.0, 0.0669], ["N", 0.1667, 0.3333, 0.0669], ["N", 0.3333, 0.6667, 0.0669], ["N", 0.3333, 0.1667, 0.0669], ["N", 0.5, 0.5, 0.0669], ["N", 0.6667, 0.8333, 0.0669], ["N", 0.5, 0.0, 0.0669], ["N", 0.6667, 0.3333, 0.0669], ["N", 0.8333, 0.6667, 0.0669], ["N", 0.8333, 0.1667, 0.0669], ["Ga", 0.0, 0.5, 0.1073], ["Ga", 0.1667, 0.8333, 0.1073], ["Ga", 0.0, 0.0, 0.1073], ["Ga", 0.1667, 0.3333, 0.1073], ["Ga", 0.3333, 0.6667, 0.1073], ["Ga", 0.3333, 0.1667, 0.1073], ["Ga", 0.5, 0.5, 0.1073], ["Ga", 0.6667, 0.8333, 0.1073], ["Ga", 0.5, 0.0, 0.1073], ["Ga", 0.6667, 0.3333, 0.1073], ["Ga", 0.8333, 0.6667, 0.1073], ["Ga", 0.8333, 0.1667, 0.1073], ["N", 0.1667, 0.6667, 0.1205], ["N", 0.3333, 1.0, 0.1205], ["N", 0.1667, 0.1667, 0.1205], ["N", 0.3333, 0.5, 0.1205], ["N", 0.5, 0.8333, 0.1205], ["N", 0.5, 0.3333, 0.1205], ["N", 0.6667, 0.6667, 0.1205], ["N", 0.8333, 1.0, 0.1205], ["N", 0.6667, 0.1667, 0.1205], ["N", 0.8333, 0.5, 0.1205], ["N", 0.0, 0.8333, 0.1205], ["N", 1.0, 0.3333, 0.1205], ["Ga", 0.1667, 0.6667, 0.1609], ["Ga", 0.3333, 1.0, 0.1609], ["Ga", 0.1667, 0.1667, 0.1609], ["Ga", 0.3333, 0.5, 0.1609], ["Ga", 0.5, 0.8333, 0.1609], ["Ga", 0.5, 0.3333, 0.1609], ["Ga", 0.6667, 0.6667, 0.1609], ["Ga", 0.8333, 1.0, 0.1609], ["Ga", 0.6667, 0.1667, 0.1609], ["Ga", 0.8333, 0.5, 0.1609], ["Ga", 0.0, 0.8333, 0.1609], ["Ga", 1.0, 0.3333, 0.1609], ["N", 0.0, 0.5, 0.1741], ["N", 0.1667, 0.8333, 0.1741], ["N", 0.0, 0.0, 0.1741], ["N", 0.1667, 0.3333, 0.1741], ["N", 0.3333, 0.6667, 0.1741], ["N", 0.3333, 0.1667, 0.1741], ["N", 0.5, 0.5, 0.1741], ["N", 0.6667, 0.8333, 0.1741], ["N", 0.5, 0.0, 0.1741], ["N", 0.6667, 0.3333, 0.1741], ["N", 0.8333, 0.6667, 0.1741], ["N", 0.8333, 0.1667, 0.1741], ["Ga", 0.0, 0.5, 0.2145], ["Ga", 0.1667, 0.8333, 0.2145], ["Ga", 0.0, 0.0, 0.2145], ["Ga", 0.1667, 0.3333, 0.2145], ["Ga", 0.3333, 0.6667, 0.2145], ["Ga", 0.3333, 0.1667, 0.2145], ["Ga", 0.5, 0.5, 0.2145], ["Ga", 0.6667, 0.8333, 0.2145], ["Ga", 0.5, 0.0, 0.2145], ["Ga", 0.6667, 0.3333, 0.2145], ["Ga", 0.8333, 0.6667, 0.2145], ["Ga", 0.8333, 0.1667, 0.2145], ["N", 0.1667, 0.6667, 0.2278], ["N", 0.3333, 1.0, 0.2278], ["N", 0.1667, 0.1667, 0.2278], ["N", 0.3333, 0.5, 0.2278], ["N", 0.5, 0.8333, 0.2278], ["N", 0.5, 0.3333, 0.2278], ["N", 0.6667, 0.6667, 0.2278], ["N", 0.8333, 1.0, 0.2278], ["N", 0.6667, 0.1667, 0.2278], ["N", 0.8333, 0.5, 0.2278], ["N", 0.0, 0.8333, 0.2278], ["N", 1.0, 0.3333, 0.2278], ["H", 0.3333, 1.0, 0.2488], ["H", 0.1667, 0.1667, 0.2488], ["H", 0.3333, 0.5, 0.2488], ["H", 0.5, 0.8333, 0.2488], ["H", 0.6667, 0.6667, 0.2488], ["H", 0.6667, 0.1667, 0.2488], ["H", 0.8333, 0.5, 0.2488], ["H", 0.0, 0.8333, 0.2488], ["H", 1.0, 0.3333, 0.2488], ["N", 0.0986, 0.2121, 0.8608], ["O", 0.859, 0.6357, 0.961], ["O", 0.6844, 0.4963, 0.8699], ["O", 0.1238, 0.3202, 0.9594], ["O", 0.2611, 0.941, 0.764], ["O", 0.7995, 0.5468, 0.7161], ["O", 0.1834, 0.1475, 0.9213], ["Ga", 0.391, 0.5607, 0.6917], ["Ga", 0.3954, 0.0076, 0.8831], ["O", 0.967, 0.4789, 0.7355], ["Ga", 0.5646, 0.1073, 0.6982], ["O", 0.8299, 0.4587, 0.9156], ["Ga", 0.2039, 0.0381, 0.9472], ["O", 0.3148, 0.6857, 0.8039], ["N", 0.3962, 0.9435, 0.7086], ["N", 0.8293, 0.1785, 0.6198], ["Ga", 0.3127, 0.5497, 0.8901], ["O", 0.6892, 0.3612, 0.763], ["O", 0.2422, 0.6063, 0.8621], ["Ga", 0.1168, 0.0946, 0.8851], ["Ga", 0.668, 0.8505, 0.6903], ["Ga", 0.4176, 0.2807, 0.7107], ["Ga", 0.9919, 0.3523, 0.6337], ["Ga", 0.8406, 0.622, 0.8516], ["O", 0.6978, 0.8595, 0.6185], ["Si", 0.2147, 0.5215, 0.7956], ["O", 0.3333, 0.2193, 0.6766], ["Si", 0.2669, 0.9402, 0.7289], ["O", 0.6228, 0.0458, 0.767], ["O", 0.266, 0.426, 0.8123], ["O", 0.3104, 0.1597, 0.6211], ["O", 0.0667, 0.8983, 0.665], ["O", 0.6124, 0.4498, 0.657], ["O", 0.1316, 0.8345, 0.6173], ["Ga", 0.9027, 0.3956, 0.8229], ["Ga", 0.4773, 0.6446, 0.9486], ["Ga", 0.5781, 0.5633, 0.8893], ["Ga", 0.7496, 0.0607, 0.7935], ["Ga", 0.3382, 0.8362, 0.9445], ["O", 0.7587, 0.7487, 0.6845], ["O", 0.5531, 0.1695, 0.8889], ["O", 0.2063, 0.8791, 0.961], ["Si", 0.3171, 0.4964, 0.6272], ["Ga", 0.3195, 0.7672, 0.6916], ["O", 0.3485, 0.8904, 0.8508], ["Ga", 0.092, 0.8895, 0.7828], ["Ga", 0.1374, 0.4884, 0.9459], ["O", 0.9745, 0.4799, 0.9618], ["Ga", 0.7591, 0.3581, 0.7292], ["N", 0.8029, 0.9743, 0.859], ["N", 0.3103, 0.6556, 0.9594], ["O", 0.7421, 0.5815, 0.6109], ["O", 0.0547, 0.4801, 0.8016], ["Ga", 0.681, 0.5587, 0.692], ["Ga", 0.9667, 0.6491, 0.7361], ["Ga", 0.3123, 0.1494, 0.7665], ["O", 0.2102, 0.997, 0.8758], ["O", 0.8627, 0.0909, 0.7599], ["O", 0.0376, 0.0129, 0.9641], ["O", 0.1419, 0.494, 0.9086], ["Si", 0.775, 0.9136, 0.892], ["N", 0.6754, 0.355, 0.9621], ["O", 0.7238, 0.8961, 0.8048], ["O", 0.8433, 0.0137, 0.6732], ["Ga", 0.1215, 0.4538, 0.7336], ["O", 0.6985, 0.3314, 0.6207], ["Ga", 0.3814, 0.7455, 0.8378], ["O", 0.431, 0.3323, 0.7484], ["O", 0.328, 0.461, 0.6589], ["O", 0.8353, 0.5237, 0.8196], ["Ga", 0.5149, 0.3523, 0.9484], ["O", 0.7779, 0.7274, 0.8306], ["Ga", 0.9447, 0.9043, 0.6879], ["O", 0.9314, 0.0196, 0.9078], ["O", 0.5347, 0.055, 0.6149], ["Ga", 0.065, 0.6819, 0.6435], ["Ga", 0.01, 0.1317, 0.9404], ["Ga", 0.1617, 0.8516, 0.8497], ["O", 0.8389, 0.1166, 0.9594], ["O", 0.2096, 0.702, 0.6619], ["O", 0.1195, 0.075, 0.7732], ["O", 0.4271, 0.4459, 0.6151], ["O", 0.363, 0.1851, 0.9637], ["O", 0.2265, 0.4892, 0.7634], ["Ga", 0.9082, 0.2062, 0.6951], ["Ga", 0.1499, 0.0004, 0.6349], ["O", 0.511, 0.9746, 0.9613], ["Si", 0.829, 0.4846, 0.9484], ["O", 0.1601, 0.3692, 0.6163], ["O", 0.5458, 0.4085, 0.9131], ["O", 0.9357, 0.7236, 0.7694], ["O", 0.5474, 0.7533, 0.8463], ["Ga", 0.6658, 0.3545, 0.8939], ["O", 0.0204, 0.6783, 0.8659], ["O", 0.2832, 0.0972, 0.7265], ["O", 0.0801, 0.8634, 0.819], ["O", 0.613, 0.5284, 0.7844], ["O", 0.1257, 0.7921, 0.7207], ["O", 0.0142, 0.5155, 0.6173], ["O", 0.9937, 0.3393, 0.6699], ["O", 0.838, 0.1999, 0.8177], ["O", 0.3922, 0.4598, 0.871], ["Ga", 0.912, 0.1792, 0.8531], ["O", 0.666, 0.9442, 0.9095], ["O", 0.4675, 0.6251, 0.9119], ["O", 0.6497, 0.142, 0.6634], ["O", 0.6687, 0.9089, 0.7245], ["O", 0.8806, 0.5728, 0.6551], ["O", 0.4822, 0.4929, 0.9643], ["O", 0.257, 0.5831, 0.7088], ["O", 0.0055, 0.0266, 0.6181], ["Ga", 0.4105, 0.3279, 0.6477], ["Si", 0.67, 0.1669, 0.6313], ["Ga", 0.668, 0.9768, 0.9452], ["Ga", 0.7894, 0.6284, 0.7961], ["Ga", 0.8398, 0.0137, 0.6335], ["Si", 0.7443, 0.4911, 0.6363], ["O", 0.3518, 0.6445, 0.6157], ["N", 0.7516, 0.1788, 0.7171], ["Ga", 0.0228, 0.1051, 0.7447], ["Si", 0.7108, 0.8385, 0.8356], ["O", 0.4992, 0.4905, 0.7036], ["O", 0.3354, 0.8714, 0.9094], ["Si", 0.7187, 0.0504, 0.7416], ["O", 0.7325, 0.7489, 0.8917], ["O", 0.485, 0.7484, 0.6803], ["O", 0.6346, 0.8059, 0.9625], ["O", 0.0574, 0.2624, 0.7216], ["O", 0.4482, 0.2387, 0.7928], ["Ga", 0.2525, 0.3565, 0.8452], ["N", 0.911, 0.3566, 0.8611], ["Ga", 0.0505, 0.5231, 0.8752], ["O", 0.969, 0.9578, 0.7223], ["O", 0.5851, 0.2801, 0.7067], ["Si", 0.5538, 0.3711, 0.773]]}, "definitions": "The barrier for holes is the channel's valence edge less the insulator's, and that for electrons is the insulator's conduction edge less the channel's. By our own rule, the glass's valence edge passes over one filled level for every 20 anions, which in oxides usually puts it 0.2 to 0.7 eV under the highest, and with nitrogen can put it further. Its conduction edge passes over up to as many empty levels that are spread over fewer than ten atoms.", "run_times": ["r²SCAN and HSE06 on the channel's crystal (4 atoms): 11 s on 16 vCPUs (Intel Xeon).", "melt, quench and vibrations of the glass with PET-MAD, 6 runs (126 atoms): 2,310 to 6,948 s each on 4 vCPUs (AMD EPYC).", "r²SCAN relaxation of the glass in the DFT code, 6 runs (126 atoms): 260 to 411 s each on 16 vCPUs (Intel Xeon).", "levels of the glass in the DFT code, once with HSE06 and twice with dielectric-dependent PBE0, 6 runs (126 atoms): 639 to 1,216 s each on 16 vCPUs (Intel Xeon).", "melt and quench of the insulator on the channel with PET-MAD, 10 runs (303 atoms): 795 to 1,922 s each on 16 vCPUs (AMD EPYC, Intel Xeon).", "r²SCAN relaxation of the stack in the DFT code, 10 runs (393 atoms): 368 to 1,239 s each on 16 vCPUs (Intel Xeon)."]}